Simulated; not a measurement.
{"material": "amorphous SiO₂/largely crystalline HfO₂ with an oxide layer of U, at 10.9×10¹⁴ cations/cm²", "family": "thinner and thicker dipole layers between amorphous silica and largely crystalline hafnia", "design": {"dopant": "U", "codopant": null, "share": 50, "cations": 12}, "added_cations_1e14_per_cm2": {"U": 10.88}, "method": "Learned potentials made this structure. NEP89 quenched the two films, and PET-MAD relaxed them, and then, with every mass set to 25 u, melted the middle of the stack at 5000 K, held it at 3200 K for 4.5 ps, cooled it to 1400 K in 9 ps and then to 100 K, and relaxed it. r²SCAN at 500 eV (PAW, Γ point, dipole correction) then relaxed it for up to 12 steps, towards 0.12 eV/Å. Atoms tagged 0 stayed where the potentials put them, and those tagged 2 moved as one body. The undoped stacks' and crystalline oxides' values were calculated beforehand in the DFT code, with the same PAW files. A threshold shift is the vacuum step of a blank, which is the same stack with a layer of HfO₂, less this stack's. The blank's layer has as many cations as this one. What HSE06 adds to the blank is taken from a blank with eight. No cell was tested for whether bonds still join the silica to the hafnia.", "check_against_measurements": "At this dose the method failed its check. With La, Al and Y, mean shifts from the blank were 0.37 V off, where predicting no shift gives 0.29, though the three came out in the measured order. From the stack with no layer, which wasn't the check's zero, they were 0.20 V off. The measured values were interpolated or scaled from other doses, and the other elements and quantities are unchecked at this one. No measured shift was compared for U.", "limits": "There is no silicon channel, gate metal or fixed charge, and the layer was put at the interface by hand. The potentials have no explicit long-range electrostatics. PET-MAD's energies favour large dipoles more than r²SCAN's do, so it probably exaggerates differences between layers. The slab's free faces can set its gap. The melt's height is fixed by an assumed volume for each oxide, which the added thickness mostly repeats.", "note": "This is one small glass. Its step scatters from glass to glass by 0.6 to 1.2 V, depending on the layer, so only the mean of many is a prediction. A state's shares are as the DFT code divides it among the atoms, and another division would give other shares.", "zero_of_the_shifts": "The blank only adds HfO₂ to HfO₂, which should shift nothing, yet its vacuum step lies 0.41 ± 0.05 V from that of the stack with no layer, for an unknown cause. So the zero of these shifts is unsure by about that much, and those from the blank were mostly more negative than the measured ones. This layer's mean shift is negative from the blank and positive from the stack with no layer, so the calculation doesn't show which way it moves a threshold.", "threshold_shift_of_all_cells_V": {"mean": -0.301, "standard_error": 0.068, "cells": 117, "mean_from_the_stack_with_no_layer": 0.096}, "r2SCAN": {"vacuum_step_hafnia_less_silica_eV": -2.092, "slab_gap_eV": 1.602, "highest_filled_state_shares": {"Si": 0.02, "O": 0.82, "Hf": 0.0, "U": 0.16}, "lowest_empty_state_shares": {"Si": 0.0, "O": 0.14, "Hf": 0.01, "U": 0.85}, "threshold_shift_V": 0.121, "largest_force_left_eV_per_angstrom": 1.58, "dopants": {"U": {"effective_coordination_number": 3.96, "oxygen_bond_angstrom": 1.96, "share_of_its_oxygens_on_Si": 0.14, "share_of_its_oxygens_on_Hf": 0.27}}, "Si_O_Si_bridges": 45, "oxygens_on_one_Si": 6, "O_O_bonds": 0}, "structure_from_the_learned_potentials": {"cell_angstrom": [10.5, 10.5, 32.0], "elements": "Si O Si O O Si Si O Si O O O O Si O Si O O O O Si O Si O O Si Si Si O O O O Si O O Si O O O Si O O O Si O Si O O O O O O O Si Si O O O O O O O Si Si Si O Si O O Si O O O Hf O O O Hf Hf O Hf O O O O O O O O O O Hf O O O Hf O O O Hf O O O O O Hf O O O Hf O Hf O Hf Hf O Hf O O O O O Hf Hf O Hf Hf O O O Hf O Hf Hf O O Hf O O O Hf O Hf Hf O O O U O U O O O O U U O O O O O O O O U U O O O O U U O O O O O U O O U O O U O O U O O O O O", "tags": "000011000110111111111010000111101010110101001101010011001110000000001100122111212212122122211111112122112221221221221211122211112212211221222111111111111111111111111111111111111111111111111111", "positions_angstrom": [[4.75, 7.036, 8.382], [2.42, 5.132, 5.636], [0.911, 1.338, 5.901], [9.968, 1.146, 5.132], [0.412, 1.213, 12.257], [7.213, 5.561, 9.037], [4.015, 5.354, 6.014], [6.361, 6.863, 8.592], [9.177, 10.267, 5.565], [10.074, 7.472, 9.315], [8.345, 0.557, 11.688], [8.077, 5.046, 7.734], [1.994, 3.638, 12.645], [4.212, 0.702, 10.728], [6.152, 4.619, 9.844], [0.492, 7.989, 12.196], [2.666, 4.323, 10.167], [10.216, 6.619, 11.764], [4.523, 0.814, 9.132], [1.9, 8.89, 9.307], [1.624, 4.831, 9.067], [4.184, 5.686, 7.622], [2.956, 8.437, 10.475], [8.884, 2.545, 7.847], [4.571, 6.675, 5.226], [6.017, 2.934, 5.989], [1.333, 4.062, 6.229], [7.079, 1.337, 11.076], [2.054, 7.804, 11.683], [7.799, 1.254, 19.406], [3.625, 9.755, 11.073], [9.097, 10.41, 7.205], [6.632, 4.965, 14.16], [2.568, 8.235, 5.245], [5.615, 0.803, 11.544], [8.727, 3.839, 6.873], [6.295, 8.07, 13.671], [7.084, 1.18, 9.442], [7.56, 3.459, 5.784], [9.812, 6.172, 10.268], [10.188, 4.301, 6.236], [7.136, 2.895, 11.486], [1.618, 2.688, 5.395], [0.97, 7.788, 8.597], [1.822, 6.388, 8.641], [9.935, 0.376, 11.281], [4.386, 8.223, 7.321], [0.118, 4.861, 9.719], [6.209, 0.022, 7.24], [9.933, 0.754, 9.66], [0.701, 8.116, 7.063], [10.209, 9.089, 5.044], [0.161, 5.46, 15.415], [3.067, 3.429, 11.456], [6.171, 10.5, 5.61], [0.667, 1.459, 7.5], [8.249, 5.9, 10.217], [6.617, 5.217, 12.548], [4.075, 7.437, 9.819], [5.818, 1.536, 5.149], [7.659, 10.104, 5.035], [1.819, 3.884, 7.751], [4.148, 8.184, 5.699], [5.887, 1.155, 8.35], [1.2, 8.951, 5.759], [4.926, 4.071, 5.596], [9.696, 1.158, 8.091], [5.078, 9.391, 5.109], [4.597, 3.821, 11.823], [6.126, 4.16, 11.417], [1.77, 10.483, 5.77], [5.759, 2.565, 7.559], [6.645, 7.839, 23.265], [4.296, 2.522, 26.541], [0.295, 9.526, 24.953], [1.48, 4.151, 19.491], [9.195, 2.609, 21.26], [5.214, 9.503, 22.838], [6.962, 7.772, 25.438], [9.69, 3.299, 17.948], [4.298, 6.021, 26.54], [3.152, 0.773, 26.963], [1.464, 2.536, 21.491], [5.595, 7.77, 26.91], [1.366, 9.682, 21.195], [0.298, 6.024, 24.952], [5.546, 9.525, 24.954], [3.967, 3.539, 18.818], [0.343, 4.272, 26.907], [8.072, 2.522, 25.149], [8.074, 6.022, 25.147], [2.693, 7.98, 21.176], [4.141, 0.789, 23.193], [1.417, 0.72, 23.302], [6.716, 4.213, 23.276], [5.287, 5.917, 22.862], [9.424, 7.662, 22.839], [6.633, 2.567, 21.304], [8.402, 4.272, 26.96], [0.172, 6.044, 22.765], [5.543, 2.523, 24.954], [3.154, 7.773, 26.962], [9.936, 10.256, 18.837], [6.63, 9.636, 21.38], [0.292, 2.521, 24.95], [9.547, 2.521, 26.537], [3.151, 4.273, 26.965], [4.45, 5.311, 21.021], [5.593, 4.271, 26.91], [9.55, 9.521, 26.541], [3.977, 2.477, 21.306], [9.547, 6.021, 26.538], [0.346, 0.773, 26.91], [5.539, 6.451, 19.606], [1.711, 4.272, 25.437], [2.824, 9.523, 25.15], [2.791, 4.168, 21.63], [5.546, 6.022, 24.953], [3.867, 9.692, 21.315], [4.152, 7.608, 22.681], [0.649, 8.272, 16.454], [8.404, 0.774, 26.965], [4.298, 9.522, 26.539], [6.961, 0.772, 25.439], [1.717, 6.01, 21.33], [8.022, 4.315, 21.605], [7.806, 7.908, 21.477], [7.082, 7.657, 19.648], [2.821, 2.523, 25.152], [2.825, 6.021, 25.15], [5.289, 2.486, 22.895], [5.594, 0.774, 26.912], [1.71, 0.772, 25.435], [2.709, 0.835, 21.644], [9.52, 5.728, 20.917], [8.073, 9.523, 25.157], [1.712, 7.772, 25.436], [10.323, 2.377, 14.824], [8.404, 7.77, 26.964], [0.345, 7.774, 26.909], [6.96, 4.272, 25.436], [4.098, 4.228, 23.231], [0.085, 9.463, 22.792], [0.053, 2.569, 22.87], [6.062, 0.535, 14.398], [9.728, 6.397, 17.935], [2.544, 6.599, 15.005], [9.563, 6.841, 15.498], [8.294, 8.144, 15.727], [0.546, 5.749, 19.09], [4.731, 3.46, 16.406], [0.417, 8.011, 13.808], [6.816, 6.018, 21.49], [9.424, 4.358, 23.081], [2.273, 8.627, 15.158], [1.47, 2.056, 14.041], [2.679, 9.379, 17.626], [7.12, 4.288, 19.469], [3.315, 1.806, 13.928], [3.131, 1.845, 11.064], [3.96, 7.569, 19.734], [6.509, 3.346, 14.384], [1.449, 4.307, 23.285], [3.821, 1.086, 16.46], [8.022, 0.805, 21.338], [5.333, 1.947, 15.413], [5.161, 1.246, 18.751], [7.965, 5.586, 14.822], [2.438, 1.039, 19.382], [4.305, 7.789, 16.313], [9.195, 1.776, 17.107], [3.893, 5.766, 16.401], [2.421, 5.938, 17.677], [9.145, 9.518, 21.219], [7.111, 2.334, 17.034], [0.928, 1.188, 17.26], [2.178, 3.395, 16.323], [6.066, 2.769, 18.977], [10.322, 9.296, 11.505], [5.303, 5.637, 14.892], [2.626, 2.358, 17.863], [1.433, 7.844, 23.204], [9.406, 0.771, 22.978], [1.08, 9.694, 18.376], [5.389, 5.685, 17.79], [6.039, 9.785, 16.724], [5.971, 8.847, 15.22], [3.856, 9.185, 14.228], [1.136, 7.754, 19.499], [8.841, 0.29, 16.221], [1.572, 10.428, 14.936], [6.7, 0.836, 23.264]]}, "structure_after_r2SCAN": {"cell_angstrom": [10.5, 10.5, 32.0], "elements": "Si O Si O O Si Si O Si O O O O Si O Si O O O O Si O Si O O Si Si Si O O O O Si O O Si O O O Si O O O Si O Si O O O O O O O Si Si O O O O O O O Si Si Si O Si O O Si O O O Hf O O O Hf Hf O Hf O O O O O O O O O O Hf O O O Hf O O O Hf O O O O O Hf O O O Hf O Hf O Hf Hf O Hf O O O O O Hf Hf O Hf Hf O O O Hf O Hf Hf O O Hf O O O Hf O Hf Hf O O O U O U O O O O U U O O O O O O O O U U O O O O U U O O O O O U O O U O O U O O U O O O O O", "tags": "000011000110111111111010000111101010110101001101010011001110000000001100122111212212122122211111112122112221221221221211122211112212211221222111111111111111111111111111111111111111111111111111", "positions_angstrom": [[4.75, 7.036, 8.382], [2.42, 5.132, 5.636], [0.911, 1.338, 5.901], [9.968, 1.146, 5.132], [0.369, 1.261, 12.193], [7.21, 5.557, 9.016], [4.015, 5.354, 6.014], [6.361, 6.863, 8.592], [9.177, 10.267, 5.565], [10.09, 7.47, 9.342], [8.327, 0.548, 11.688], [8.077, 5.046, 7.734], [1.96, 3.63, 12.552], [4.206, 0.696, 10.717], [6.146, 4.571, 9.766], [0.547, 7.984, 12.136], [2.726, 4.355, 10.126], [10.18, 6.645, 11.785], [4.532, 0.787, 9.132], [1.913, 8.914, 9.26], [1.639, 4.842, 9.057], [4.184, 5.686, 7.622], [2.967, 8.451, 10.417], [8.884, 2.545, 7.847], [4.571, 6.675, 5.226], [6.017, 2.934, 5.989], [1.333, 4.062, 6.229], [7.062, 1.333, 11.073], [2.06, 7.748, 11.566], [8.023, 1.013, 19.156], [3.6, 9.76, 11.075], [9.097, 10.41, 7.205], [6.87, 5.149, 13.953], [2.568, 8.235, 5.245], [5.593, 0.823, 11.568], [8.727, 3.839, 6.873], [6.565, 8.468, 13.322], [7.074, 1.18, 9.451], [7.56, 3.459, 5.784], [9.807, 6.165, 10.282], [10.188, 4.301, 6.236], [7.124, 2.893, 11.487], [1.618, 2.688, 5.395], [0.97, 7.788, 8.597], [1.828, 6.397, 8.636], [9.901, 0.367, 11.252], [4.386, 8.223, 7.321], [0.151, 4.868, 9.759], [6.209, 0.022, 7.24], [9.915, 0.741, 9.653], [0.701, 8.116, 7.063], [10.209, 9.089, 5.044], [0.505, 5.319, 15.06], [3.082, 3.43, 11.396], [6.171, 10.5, 5.61], [0.667, 1.459, 7.5], [8.249, 5.879, 10.2], [6.62, 5.31, 12.357], [4.096, 7.448, 9.814], [5.818, 1.536, 5.149], [7.659, 10.104, 5.035], [1.819, 3.884, 7.751], [4.148, 8.184, 5.699], [5.887, 1.155, 8.35], [1.2, 8.951, 5.759], [4.926, 4.071, 5.596], [9.696, 1.158, 8.091], [5.078, 9.391, 5.109], [4.607, 3.805, 11.818], [6.119, 4.16, 11.34], [1.77, 10.483, 5.77], [5.759, 2.565, 7.559], [6.883, 7.596, 22.993], [4.52, 2.243, 26.28], [0.52, 9.247, 24.691], [1.834, 3.75, 19.29], [9.456, 2.308, 21.004], [5.444, 9.211, 22.576], [7.186, 7.493, 25.177], [9.638, 3.053, 17.735], [4.522, 5.742, 26.279], [3.377, 0.494, 26.702], [1.736, 2.248, 21.337], [5.819, 7.491, 26.649], [1.581, 9.422, 20.899], [0.522, 5.745, 24.691], [5.77, 9.246, 24.693], [4.264, 3.142, 18.271], [0.567, 3.993, 26.646], [8.296, 2.243, 24.888], [8.298, 5.743, 24.886], [2.992, 7.669, 20.84], [4.383, 0.527, 22.914], [1.65, 0.393, 23.043], [6.944, 3.924, 23.012], [5.534, 5.624, 22.602], [9.672, 7.342, 22.46], [6.914, 2.269, 21.119], [8.626, 3.993, 26.699], [0.447, 5.753, 22.481], [5.767, 2.244, 24.693], [3.378, 7.494, 26.701], [9.742, 9.488, 18.386], [6.851, 9.38, 21.087], [0.517, 2.242, 24.688], [9.772, 2.242, 26.276], [3.376, 3.994, 26.704], [4.737, 4.98, 20.779], [5.818, 3.992, 26.649], [9.774, 9.242, 26.28], [4.267, 2.217, 20.977], [9.771, 5.742, 26.276], [0.57, 0.494, 26.648], [5.877, 6.033, 19.333], [1.935, 3.993, 25.175], [3.048, 9.244, 24.889], [3.018, 3.892, 21.349], [5.77, 5.743, 24.692], [4.098, 9.394, 21.062], [4.4, 7.31, 22.416], [0.964, 8.206, 16.265], [8.628, 0.495, 26.704], [4.522, 9.243, 26.278], [7.185, 0.493, 25.178], [2.008, 5.711, 21.064], [8.265, 4.025, 21.323], [8.029, 7.665, 21.194], [7.366, 7.301, 19.375], [3.045, 2.244, 24.89], [3.049, 5.742, 24.889], [5.499, 2.233, 22.651], [5.818, 0.495, 26.65], [1.934, 0.492, 25.174], [2.946, 0.542, 21.384], [9.852, 5.308, 20.556], [8.297, 9.244, 24.895], [1.937, 7.493, 25.175], [10.229, 2.23, 14.824], [8.628, 7.49, 26.703], [0.569, 7.494, 26.647], [7.184, 3.993, 25.175], [4.319, 3.94, 22.986], [0.348, 9.171, 22.528], [0.281, 2.31, 22.633], [6.154, 0.556, 14.564], [10.014, 6.118, 17.562], [2.875, 6.434, 14.734], [9.867, 6.654, 15.236], [8.529, 7.905, 15.434], [0.817, 5.431, 18.808], [4.32, 3.844, 15.442], [0.638, 7.989, 13.75], [7.124, 5.748, 21.281], [9.637, 4.097, 22.811], [2.453, 8.774, 15.048], [1.408, 2.069, 13.917], [2.767, 9.444, 17.605], [6.985, 4.036, 19.239], [3.286, 1.796, 13.808], [3.124, 1.85, 11.015], [4.284, 7.187, 19.475], [6.585, 3.553, 14.282], [1.672, 4.046, 23.028], [4.066, 1.213, 16.366], [8.239, 0.532, 21.139], [5.282, 2.162, 15.11], [5.364, 0.697, 18.905], [8.416, 5.442, 14.344], [2.508, 0.883, 19.264], [4.263, 7.918, 16.136], [9.108, 1.562, 16.861], [4.1, 5.885, 16.079], [2.276, 5.624, 17.473], [9.381, 9.293, 20.974], [6.891, 2.193, 16.857], [0.759, 0.884, 17.308], [1.934, 2.994, 16.196], [6.061, 2.335, 18.886], [10.353, 9.317, 11.532], [5.914, 6.199, 14.796], [2.513, 2.115, 17.737], [1.656, 7.557, 22.944], [9.639, 0.5, 22.744], [1.07, 9.396, 18.292], [5.462, 5.583, 17.42], [6.382, 9.244, 16.758], [6.296, 8.8, 15.031], [3.872, 9.294, 14.017], [1.405, 7.457, 19.306], [8.661, 0.156, 15.887], [1.545, 10.525, 14.705], [6.94, 0.533, 23.001]]}, "run_times": ["melt and quench of 2 cells with the learned potential PET-MAD, 64 runs (192 atoms): 3,184 to 7,906 s each on 4 vCPUs (AMD EPYC, Intel Xeon).", "r²SCAN relaxation, 128 runs (192 atoms): 1,016 to 10,690 s each on 16 vCPUs (AMD EPYC, Intel Xeon).", "HSE06 single point, 4 runs (192 atoms): 844 to 1,442 s each on 16 vCPUs (AMD EPYC)."]}